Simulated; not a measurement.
{"formula": "Co2(OH)3Br", "space_group": "C2/m", "property": "band gap and magnetic moments under pressure", "method": {"name": "r²SCAN+U (U = 2.3 eV on Co), from cells of slightly less and more volume with the shape and atoms relaxed, at 0 K", "program": "dft", "known_error": "In our tests of r²SCAN on nine mostly stiff crystals without moments, the gap's dE/d ln V was on average 1.0 eV from the measured one and its dE/dP 7 meV per GPa, though a soft crystal's error per GPa can be many times that, and those tests say nothing of a magnet's slopes."}, "notes": ["The remaining notes are on the crystal's structure and ground state.", "In our tests on oxides, the gap in r²SCAN with a U missed measured ones by 0.5 eV on average, and was about as often too wide as too narrow.", "r²SCAN+U can choose the wrong magnetic order, or give one to a crystal that really has none.", "With a U, an order of the d orbitals can distort a crystal far more than it really does."], "caution": "The crystal's structure or ground state is in some doubt; see the notes after the results.", "values": {"gap_slope_with_pressure_meV_per_GPa": -21.9, "gap_slope_with_log_volume_eV": 1.35, "least_direct_gap_slope_with_log_volume_eV": 1.28, "log_moment_slope_with_log_volume": 0.03, "hydrostatic_bulk_modulus_GPa": 61.5}, "structure": {"cell": {"a": 10.522, "b": 7.024, "c": 6.313, "beta": 117.56}, "sites": [["Co", "2a", 0, 0, 0], ["Co", "2c", 0, 0, 0.5], ["Co", "4e", 0.25, 0.25, 0], ["O", "4i", 0.2303, 0, 0.1526], ["O", "8j", 0.037, 0.1907, 0.7726], ["H", "4i", 0.2727, 0, 0.3249], ["H", "8j", 0.0279, 0.2978, 0.2709], ["Br", "4i", 0.2898, 0, 0.7078]], "relaxed_in": "r²SCAN+U (U = 2.3 eV on Co)", "starting_structure": "a calculated one from the Materials Cloud three-dimensional crystals database, as copied in the data set Massive Atomic Diversity"}, "ground_state": {"method": "r²SCAN+U", "program": "dft", "energy_above_hull_meV_per_atom": 0, "band_gap_eV": 3.02, "magnetic_order": "ferrimagnetic", "kind_of_order_is_decided_in_this_method": false}, "notes_on_the_results": {"notes": ["With 2% less and more volume (steps of 0.02 in ln V), and the shape and atoms relaxed, in the same magnetic order, the pressure changes by +1.28 and −1.18 GPa, which is a bulk modulus of 61.5 GPa. Each 1% of volume changes a by 0.28%, b by 0.36% and c by 0.30%, and the angles too.", "The r²SCAN+U gap changes by −28 meV when squeezed and by +26 meV when stretched, so dE/d ln V is 1.35 eV and dE/dP is −21.9 meV per GPa.", "The least direct gap changes by −26 meV when squeezed and by +25 meV when stretched, so its dE/d ln V is 1.28 eV and its dE/dP is −20.8 meV per GPa.", "The integral of the spin density's size, which is 0.65 μB per atom, changes by −0.07% when squeezed and by +0.07% when stretched, so d ln m/d ln V is 0.03. The net moment doesn't change.", "The remaining notes are on the crystal's structure and ground state.", "The crystal's structure is within 0.1 Å of space group R-3m.", "The crystal's relaxation began in space group R-3m with 18 atoms in the primitive cell, and didn't keep that symmetry.", "The magnetic order is undecided, since the lowest states are too close to rank with confidence.", "The gap depends on the order: in r²SCAN+U and on the same k-points, another state, with opposed spins and no net moment, has a gap that is 0.24 eV wider."]}, "run_times": {"this_property": ["r²SCAN+U relaxation in a fixed cell, 9 runs (18 atoms, 189 k-points, spin-polarised): from 35 s to 60 s (both of those: 2 steps) on 16 vCPUs (AMD EPYC), summing to 6.8 min.", "r²SCAN+U single point with band energies, 3 runs (18 atoms, 189 k-points, spin-polarised): from 16 s (bands at 53 k-points) to 27 s (bands at 46 k-points) on 16 vCPUs (AMD EPYC), summing to 66 s.", "Together these used 2.1 vCPU-hours."]}}